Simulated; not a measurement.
{"formula": "K3GdCl6", "space_group": "P2_1/c", "property": "band gap", "method": {"name": "HSE06, without phonons or spin–orbit coupling", "program": "dft", "known_error": "In our tests on 19 halides to which it gave over 6 eV, HSE06 was 2 eV narrower than the measured gap on average."}, "notes": ["HSE06 with spin–orbit coupling isn't set up here for magnets.", "The remaining notes are on the crystal's structure and ground state.", "r²SCAN+rVV10 can choose the wrong magnetic order, or give one to a crystal that really has none."], "caution": "The crystal's structure or ground state is in some doubt; see the notes after the results.", "structure": {"cell": {"a": 7.268, "b": 7.93, "c": 12.537, "beta": 123.03}, "sites": [["K", "2a", 0, 0, 0], ["K", "4e", 0.2098, 0.084, 0.7435], ["Gd", "2d", 0.5, 0, 0.5], ["Cl", "4e", 0.1439, 0.1736, 0.4433], ["Cl", "4e", 0.2614, 0.716, 0.4233], ["Cl", "4e", 0.4032, 0.0587, 0.2655]], "relaxed_in": "r²SCAN+rVV10", "starting_structure": "a calculated one from the Open Quantum Materials Database"}, "values": {"band_gap_eV": 6.61, "gap_type": "direct", "valence_top_at": "Γ", "conduction_bottom_at": "Γ", "least_direct_gap_eV": 6.61, "band_gap_with_spin_orbit_eV": null}, "ground_state": {"method": "r²SCAN+rVV10", "program": "dft", "energy_above_hull_meV_per_atom": 28, "band_gap_eV": 4.44, "magnetic_order": "ferromagnetic", "kind_of_order_is_decided_in_this_method": false}, "notes_on_the_results": {"notes": ["Both edges belong to the majority spin.", "The remaining notes are on the crystal's structure and ground state.", "Another structure of this formula, one from the Materials Project in space group P2_1/c too but with its atoms arranged differently, lies 5 meV per atom below the crystal.", "The magnetic order is undecided, since the lowest states are too close to rank with confidence. The spins lie 7.3 Å or more apart and hardly couple, so they would be paramagnetic at all but the lowest temperatures.", "The gap depends on the order: in r²SCAN+rVV10 and on the same k-points, another state, with opposed spins and no net moment, has a gap that is 0.06 eV wider."]}, "run_times": {"this_property": ["HSE06 single point with band energies (20 atoms, 12 k-points, bands at 7 k-points, spin-polarised): 1.7 min on 16 vCPUs (Intel Xeon)."]}}